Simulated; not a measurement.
{"formula": "PdPt4Au4", "space_group": "I4/mmm", "property": "electric field gradients and quadrupole couplings", "method": {"name": "r²SCAN", "program": "our DFT code", "known_error": "These runs use's own PAW data, which differ from the ground state's."}, "notes": ["The gradients are for atoms at rest. Vzz is the tensor's principal value of largest size. A coupling is the size of eQVzz/h, for the isotope's tabulated quadrupole moment Q (Stone, IAEA, INDC(NDS)-0833, 2021).", "Spin–orbit coupling is left out, which can move the gradients at and beside Pt and Au. In our tests it moved some heavy elements' by next to nothing, and Bi's in Bi₂Se₃ by over half.", "We haven't compared a gradient at Pt with measurement, so the known error doesn't cover it."], "caution": "Some of these results are doubtful; see the notes after them.", "structure": {"cell": {"a": 8.586, "c": 3.951}, "sites": [["Pd", "2a", 0, 0, 0], ["Pt", "8i", 0.3381, 0, 0], ["Au", "8h", 0.3341, 0.3341, 0]], "relaxed_in": "r²SCAN", "starting_structure": "a calculated one from the Alexandria database"}, "values": {"sites": {"Pd": {"Vzz_1e21_V_per_m2": -1.77, "asymmetry": 0.0, "isotope": "105Pd", "quadrupole_coupling_size_MHz": 28.2, "highest_NQR_line_MHz": 8.45}, "Pt": {"Vzz_1e21_V_per_m2": 1.42, "asymmetry": 0.52}, "Au": {"Vzz_1e21_V_per_m2": 1.02, "asymmetry": 0.73, "Vzz_axis": "along c", "isotope": "197Au", "quadrupole_coupling_size_MHz": 13.5, "highest_NQR_line_MHz": 7.33}}}, "ground_state": {"method": "r²SCAN", "program": "our DFT code", "energy_above_hull_meV_per_atom": 68, "magnetic_order": "none"}, "notes_on_the_results": {"notes": ["At Au, a coarser mesh of k-points changes the gradient by 10%.", "By Löwdin's projections in our DFT code, Au's d orbitals hold 9.70 electrons, and dxy + dx²−y² − (dxz + dyz)/2 − dz² is +0.01, with z along the axis of Vzz. These counts move charge from anions to cations, so they compare only between sites with like neighbours, and to about 0.03 electron. A positive imbalance makes Vzz more positive, but uneven p orbitals, which aren't counted, often outweigh it.", "The gradient at Pd and Pt is what is left of large parts that cancel. In our repeats of gradients over 0.3 × 10²¹ V/m² that passed our other checks, our DFT code's and VASP's sizes differed by over a quarter at 3 of 36 sites of Pd.", "The gradient at Au is less sure than the known error says. Those of linear gold(I) were 11 to 38% too small, and those of square-planar gold(III) up to 1.9 mm/s off, most of all where the measured one is near zero.", "At Pd and Pt, a coarser mesh of k-points may change the gradient by up to a quarter, or by 0.04 × 10²¹ V/m² where it is small."]}, "run_times": {"this_property": ["Our DFT code, r²SCAN single point with electric field gradients (9 atoms, 3,000 k-points): 91 s on 4 vCPUs (Intel Xeon).", "Our DFT code, r²SCAN single point with electric field gradients on a coarser k-mesh as a check (9 atoms, 1,296 k-points): 77 s on 4 vCPUs (Intel Xeon).", "Our DFT code, r²SCAN single point (9 atoms, 648 k-points): 32 s on 4 vCPUs (Intel Xeon).", "Together these used 13 vCPU-minutes."]}}